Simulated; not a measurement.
{"property": "migration barrier, by several methods", "host": "GaN", "host_structure": "wurtzite", "defect": "interstitial H", "charge": 1, "unpaired_electrons": 0, "definition": "The highest point of the lowest path that was found on which the guest can travel without end in at least one direction, counted from the defect's lowest form (a form is a relaxed local minimum), at a fixed charge and spin. As for diffusion in equilibrium, the path needn't pass through that form, though a guest that starts there has to get out of it first. The guest may take a host atom's site while that atom stays beside it (within 3.3 Å for the lowest form, unless the path has a lower one, and about 4.7 Å on the way, or 0.3 Å more in the larger cell). It leaves out the energy to form the defect, and any trapping at others. That path is r²SCAN's, for travel within the (0 0 1) plane. A rough first look in r²SCAN tried the charges +1 and −1. This one was taken as the lowest of those over part of the gap. It needn't be the stable one at a given Fermi level.", "in_every_method": "The structures are r²SCAN's, in fixed supercells on the host's r²SCAN lattice, and the other methods' values are at those. A method shares the doubts of those that it builds on. There is no zero-point, thermal or spin–orbit term, and the two functionals have no added dispersion term. The values are for supercells with no spin polarisation, and a state with opposite moments on two parts of the defect can be lower. A charged cell has a uniform background, and no correction, which would nearly cancel in a barrier.", "check_against_measurements": "Only the two functionals were set against measurements of anything like this defect. The search can miss a lower form or path, which no later method would mend, and a measured barrier can include trapping or be along a harder direction.", "methods": [{"method": "r²SCAN", "program": "dft", "how": "Plane-wave PAW DFT, on the host's r²SCAN lattice, with the supercell fixed and all atoms free. Forms were relaxed from many starts and joined by climbing-image elastic bands, in r²SCAN at 420 eV, in 96 sites with one mean-value k-point. The search then went on from its low forms and hops in 300 sites with one mean-value k-point. In all it took 76 relaxations and 60 bands in r²SCAN. r²SCAN's barrier is from single points on the deciding structures, at 520 eV with 2×2×2 k-points. Those runs were made earlier, and aren't among the times below.", "known_error": "It missed 10 loosely measured barriers of interstitials, most in nitrides, by 0.43 eV on average (at worst 1.15 too low).", "barrier_eV": 1.02}, {"method": "HSE06", "program": "dft", "how": "r²SCAN's value, plus the change from r²SCAN to HSE06 in self-consistent single points, in 96 sites at 520 eV with one mean-value k-point.", "known_error": "With its own structures it did about as well as r²SCAN on those.", "barrier_eV": 1.06}, {"method": "RPA+ on r²SCAN's orbitals", "program": "dft", "how": "r²SCAN's value, plus the change from r²SCAN to exact exchange with random-phase correlation and a local short-range correction, evaluated once on r²SCAN's orbitals. That is for the whole cell of 96 sites at 500 eV, without the cores' correlation, at the one k-point (½, ½, 0).", "known_error": "It wasn't checked on this sort of defect, and was no nearer than r²SCAN to other guests' measured barriers. Another k-point moved its change by up to 0.24 eV in a test with a small gap, and by 0.03 or less in four others.", "barrier_eV": 1.02, "each_run_with_its_scf": ["34.9 minutes on 32 vCPUs, with 26 GiB", "34.7 minutes on 32 vCPUs, with 26 GiB"]}, {"method": "RPA+ on HSE06's orbitals", "program": "dft", "how": "HSE06's value, plus the change from HSE06 to exact exchange with random-phase correlation and a local short-range correction, evaluated once on HSE06's orbitals. That is for the whole cell of 96 sites at 500 eV, without the cores' correlation, at the one k-point (½, ½, 0).", "known_error": "It wasn't checked on this sort of defect, and was no nearer than r²SCAN to other guests' measured barriers. Other k-points moved its change by up to 0.05 eV in five hops in Si and Ge.", "barrier_eV": 1.03, "each_run_with_its_scf": ["37.0 minutes on 32 vCPUs, with 34 GiB", "35.0 minutes on 32 vCPUs, with 34 GiB"]}, {"method": "CCSD(T) embedded in RPA+", "program": "dft", "how": "The value in RPA+ on HSE06's orbitals, plus the change when coupled cluster with singles, doubles and perturbative triples replaces it for 36 electrons on and around 1 H, 2 N and 2 Ga, in the same cell and at the same k-point. It keeps about 8 to 11 virtual natural orbitals for each occupied one, with an MP2 correction for more. The rest of the crystal stays in RPA+.", "known_error": "It wasn't checked on this sort of defect, and was no nearer than r²SCAN to other guests' measured barriers. A larger region or more virtual orbitals moved it by up to 0.03 eV in five simple closed-shell hops.", "barrier_eV": 1.04, "each_run_with_its_scf_and_rpa": ["64.7 minutes on 32 vCPUs, with 34 GiB", "68.6 minutes on 32 vCPUs, with 34 GiB"]}], "warnings_in_those_runs": {"correlation_precision": "With these settings, the correlated method runs partly below double precision."}, "structures": {"about": "r²SCAN's places in the smaller cell, in Å, of the atoms near the change, at the minimum and then at the saddle, where like atoms are paired by nearness. The saddle needn't lie beside the minimum, so the arrows needn't show a single hop, and an atom's periodic image may be nearer to the guest than the place that is shown. A star marks CCSD(T)'s region.", "unit_cell_ang": [[3.183, 0.0, 0.0], [-1.591, 2.757, 0.0], [0.0, 0.0, 5.183]], "supercell_ang": [[0.0, 0.0, -10.367], [9.549, -5.513, 0.0], [-9.549, -5.513, 0.0]], "atoms": ["H* 0.00 0.00 0.00 → -0.54 1.52 0.53", "N* 0.00 0.00 1.01 → -0.06 0.20 0.71", "N* -1.59 2.75 0.74 → -1.44 2.59 0.71", "Ga* -1.65 0.95 1.45 → -1.80 0.80 1.55", "Ga* 0.00 -0.01 -1.92 → -0.01 0.00 -1.27", "Ga 1.65 0.95 1.45 → 1.64 0.95 1.40", "Ga 0.00 -1.91 1.45 → -0.01 -1.82 1.37", "Ga 0.00 3.67 1.38 → 0.05 3.69 1.40", "Ga -1.59 2.76 -1.21 → -1.59 2.74 -1.27", "N 1.59 2.75 0.74 → 1.62 2.77 0.74", "N -1.63 0.93 -1.90 → -1.61 0.90 -1.87", "N 1.63 0.93 -1.90 → 1.59 0.92 -1.85", "N 0.00 -1.89 -1.90 → 0.00 -1.84 -1.85", "Ga 1.59 2.76 -1.21 → 1.61 2.76 -1.22", "N -1.60 0.92 3.39 → -1.62 0.90 3.42", "N -3.18 0.00 0.74 → -3.26 -0.05 0.74", "N 0.00 3.67 -1.85 → 0.01 3.67 -1.85", "N 3.18 0.00 0.74 → 3.18 -0.01 0.74", "N -1.58 -2.76 0.74 → -1.59 -2.74 0.74", "N 1.59 -2.76 0.74 → 1.58 -2.72 0.74"]}, "run_times": ["r²SCAN single point, in the DFT code, 2 runs (97 atoms): 11 to 12 s each on 16 vCPUs (AMD EPYC).", "HSE06 single point, in the DFT code, 2 runs (97 atoms): 61 to 62 s each on 16 vCPUs (AMD EPYC).", "RPA+ single point on r²SCAN's orbitals, in the DFT code, 2 runs (97 atoms): 2,085 to 2,095 s each on 32 vCPUs (AMD EPYC).", "RPA+ single point on HSE06's orbitals, in the DFT code, 2 runs (97 atoms): 2,104 to 2,219 s each on 32 vCPUs (AMD EPYC).", "CCSD(T) within RPA+ single point on HSE06's orbitals, in the DFT code, 2 runs (97 atoms): 3,881 to 4,115 s each on 32 vCPUs (AMD EPYC)."]}